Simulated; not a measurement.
{"formula": "Zr4IrGa", "space_group": "P4/mcc", "property": "orbital make-up of the electronic states", "method": {"name": "r²SCAN, with Löwdin's projections of the states", "program": "our DFT code", "known_error": "In our tests on 61 crystals, our DFT code and VASP agreed within 0.05 eV on a centre and 1 point on a share nine times in ten, but another choice of orbitals often changes a share by 10 to 60% of itself, and typically moves a centre by 0.1 eV, or by 0.3 for an early metal's d and 0.7 for a metal's p."}, "notes": ["Our DFT code projects the states on free atoms' orbitals, made orthogonal by Löwdin's method, and our own script averages over energy, so counts and shares are approximate.", "A shell's centre is the mean energy of the middle 80% of its filled states, over all its element's atoms, and its marks are the means around their 10% and 90% points. Its count includes its share of the bonds, so a formally empty shell has one too.", "Energies are from the Fermi level, and states are counted down to −12 eV, or −17 for Zr 4d, Ga 4s and Ga 4p. A shell may have gaps between its marks, so its centre is a mean and needn't be a level. Weight in a distant band can pull a mark far out, and the centre too.", "Densities of states are of both spins, and are converged to about 5%, except beside narrow peaks and in dips. Those at the Fermi level are averaged over about 0.1 eV, so beside a steep edge they take in its tail.", "The rest of the states lies in shells that aren't named, such as most elements' outer s, or in no orbital, as between the atoms. Most metals' empty p shells aren't projected on, so their neighbours' counts and shares take in part of that weight.", "These states are calculated without spin–orbit coupling, which would split Ir 5d."], "caution": "The crystal's structure or ground state is in some doubt; see the notes after the results.", "values": {"filled_shells": {"Zr 4d": {"electrons_per_atom": 3.0, "centre_eV": -1.57, "lower_mark_eV": -4.3, "upper_mark_eV": -0.3}, "Ir 5d": {"electrons_per_atom": 7.9, "centre_eV": -3.41, "lower_mark_eV": -4.5, "upper_mark_eV": -1.6}, "Ga 4s": {"electrons_per_atom": 1.1, "centre_eV": -6.43, "lower_mark_eV": -8.1, "upper_mark_eV": -3.1}, "Ga 4p": {"electrons_per_atom": 2.5, "centre_eV": -2.12, "lower_mark_eV": -5.4, "upper_mark_eV": -0.5}}, "states_at_the_fermi_level_per_eV_per_atom": 1.09, "mean_states_per_eV_per_atom_in_ranges_from_the_fermi_level": {"−1.5 to 0 eV": 1.08, "−0.3 to 0 eV": 1.04, "0 to 0.3 eV": 1.13, "0 to 1.5 eV": 0.82}, "shares_at_the_fermi_level_percent": {"Zr 4d": 75, "Ga 4p": 7, "Ir 5d": 6, "the rest": 11}, "states_at_the_fermi_level_per_eV_per_atom_of_its_element": {"Zr 4d": 1.23, "Ir 5d": 0.42, "Ga 4s": 0.028, "Ga 4p": 0.47}}, "structure": {"cell": {"a": 6.621, "c": 5.612}, "sites": [["Zr", "8m", 0.1573, 0.3306, 0], ["Ir", "2a", 0, 0, 0.25], ["Ga", "2c", 0.5, 0.5, 0.25]], "relaxed_in": "r²SCAN", "starting_structure": "a calculated one from the Alexandria database"}, "ground_state": {"method": "r²SCAN", "program": "our DFT code", "energy_above_hull_meV_per_atom": 42, "magnetic_order": "antiferromagnetic", "kind_of_order_is_decided_in_this_method": false}, "notes_on_the_results": {"notes": ["Within 1.5 eV of the Fermi level the density of states, per eV and atom and averaged over about 0.1 eV, is highest (1.44) at −0.70 eV. It stays above half of that from −1.58 to +0.42 eV, which reaches beyond those 1.5 eV. Within 1.5 eV of the Fermi level it is lowest (0.57) at +0.90 eV.", "The remaining notes are on the crystal's structure and ground state.", "The magnetic order is undecided, since the lowest states are too close to rank with confidence. DFT often gives a metal weak moments that the real one lacks, so this one's may not be real."]}, "run_times": {"this_property": ["Our DFT code, r²SCAN single point with density of states (12 atoms, 252 k-points, 1,200-point k-mesh for the density of states, spin-polarised): 91 s on 16 vCPUs (AMD EPYC)."]}}